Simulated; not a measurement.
{"formula": "Ca2IrPtGe4", "space_group": "Amm2", "property": "Mössbauer parameters", "of": {"nucleus": "193Ir"}, "method": {"name": "r²SCAN", "program": "dft", "known_error": "These runs use's own PAW data, which differ from the ground state's."}, "notes": ["Spin–orbit coupling is left out, which can move the gradients at and beside Ir and Pt. In our tests it moved some heavy elements' by next to nothing, and Bi's in Bi₂Se₃ by over half."], "values": {"sites": {"Ir": {"isomer_shift_mm_per_s": 0.12, "quadrupole_splitting_mm_per_s": -1.66, "Vzz_1e21_V_per_m2": -10.4, "asymmetry": 0.47, "Vzz_axis": "along b"}}}, "structure": {"cell": {"a": 6.956, "b": 4.116, "c": 10.781}, "sites": [["Ca", "2a", 0, 0, 0], ["Ca", "2b", 0.5, 0, 0.1388], ["Ir", "2a", 0, 0, 0.2755], ["Pt", "2b", 0.5, 0, 0.8629], ["Ge", "4c", 0.1986, 0, 0.7183], ["Ge", "4c", 0.2936, 0, 0.4186]], "relaxed_in": "r²SCAN", "starting_structure": "a calculated one from the Open Quantum Materials Database"}, "ground_state": {"method": "r²SCAN", "program": "dft", "energy_above_hull_meV_per_atom": 64, "magnetic_order": "none"}, "notes_on_the_results": {"notes": ["The parameters are for atoms at rest. Velocities are for the γ ray of 73 keV. The splitting has the sign of eQVzz, for the ground level's tabulated quadrupole moment Q of +751 mb (Stone, IAEA, INDC(NDS)-0833, 2021).", "By Löwdin's projections in the DFT code, Ir's d orbitals hold 8.12 electrons, and dxy + dx²−y² − (dxz + dyz)/2 − dz² is 0.00, with z along the axis of Vzz. These counts move charge from anions to cations, so they compare only between sites with like neighbours, and to about 0.03 electron. A positive imbalance makes Vzz more positive, but uneven p orbitals, which aren't counted, often outweigh it.", "The isomer shift is against Ir metal, from the density at the nucleus by a straight line that is fitted to the measured shifts of 7 sites. So few sites make the known error itself unsure, and five of them are complex ions, which we calculated in salts of our own choice."]}, "run_times": {"this_property": ["r²SCAN single point with electric field gradients (8 atoms, 2,700 k-points): 5.0 min on 4 vCPUs (Intel Xeon).", "r²SCAN single point with electric field gradients on a coarser k-mesh as a check (8 atoms, 1,344 k-points): 96 s on 4 vCPUs (Intel Xeon).", "r²SCAN single point (8 atoms, 576 k-points): 43 s on 4 vCPUs (AMD EPYC).", "Together these used 29 vCPU-minutes."]}}